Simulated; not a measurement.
{"formula": "Fe2InSnO6", "space_group": "P1", "property": "infrared spectrum", "method": {"name": "r²SCAN+U (U = 2.5 eV on Fe), from the harmonic vibrations at Γ and the Born charges, with those charges from Berry phases, and with the electronic permittivity in HSE06", "program": "dft", "known_error": "In our tests of r²SCAN on 200 measured infrared and Raman lines of 41 crystals, half of the frequencies were within 1.6% and nine in ten within 7%, soft ones worst, but no intensity was compared with a measurement; none of those tests was on a magnet."}, "notes": ["In our tests HSE06's electronic permittivity was 5% below the measured one in MnO, and 7 to 25% below PBEsol+U's in four oxides.", "By symmetry, the optical modes are 27A, seen in both Raman and infrared spectra.", "Only a few kinds of bond are examined in naming a mode's motion, so it may also stretch others.", "The lines are at their harmonic, transverse frequencies. Stability away from Γ wasn't calculated. Intensities are areas, averaged over directions and for a mole of the formula as it's written. A relative one has the largest as 100. Only the main shares of the kinetic energy are given.", "The values leave out spin–orbit coupling.", "The remaining notes are on the crystal's structure and ground state.", "In our tests on oxides, the gap in r²SCAN with a U missed measured ones by 0.5 eV on average, and was about as often too wide as too narrow.", "r²SCAN+U can choose the wrong magnetic order, or give one to a crystal that really has none.", "With a U, an order of the d orbitals can distort a crystal far more than it really does."], "caution": "Some of these results are doubtful; see the notes after them.", "structure": {"cell": {"a": 5.291, "b": 5.331, "c": 5.586, "alpha": 90.84, "beta": 117.63, "gamma": 119.67}, "sites": [["Fe", "1a", 0, 0, 0], ["Fe", "1a", 0.0014, 0.5036, 0.4954], ["In", "1a", 0.4243, 0.712, 0.1377], ["Sn", "1a", 0.4175, 0.2081, 0.626], ["O", "1a", 0.202, 0.3926, 0.3199], ["O", "1a", 0.205, 0.2849, 0.8199], ["O", "1a", 0.4964, 0.1129, 0.3108], ["O", "1a", 0.5332, 0.9223, 0.8168], ["O", "1a", 0.8987, 0.6107, 0.8103], ["O", "1a", 0.9258, 0.8167, 0.3143]], "relaxed_in": "r²SCAN+U (U = 2.5 eV on Fe)", "starting_structure": "a calculated one from the Alexandria database"}, "values": {"infrared_active_lines": 27, "strongest_line_cm-1": 269, "its_intensity_km_per_mol": 1002, "total_intensity_km_per_mol": 7817, "highest_polar_longitudinal_frequency_cm-1": 670, "lines": [{"frequency_cm-1": 131, "symmetry": "A", "relative_intensity": 4, "raman_active": true, "kinetic_energy": "Fe 37%, In 35%, Sn 23%"}, {"frequency_cm-1": 177, "symmetry": "A", "relative_intensity": 0, "raman_active": true, "kinetic_energy": "In 50%, Sn 26%, Fe 18%"}, {"frequency_cm-1": 184, "symmetry": "A", "relative_intensity": 0, "raman_active": true, "kinetic_energy": "Fe 50%, In 36%"}, {"frequency_cm-1": 187, "symmetry": "A", "relative_intensity": 1, "raman_active": true, "kinetic_energy": "In 43%, Fe 29%, Sn 23%"}, {"frequency_cm-1": 215, "symmetry": "A", "relative_intensity": 3, "raman_active": true, "kinetic_energy": "Fe 69%"}, {"frequency_cm-1": 224, "symmetry": "A", "relative_intensity": 3, "raman_active": true, "kinetic_energy": "Fe 67%, Sn 22%"}, {"frequency_cm-1": 243, "symmetry": "A", "relative_intensity": 23, "raman_active": true, "kinetic_energy": "O 44%, Fe 36%", "motion": "stretches Fe–O"}, {"frequency_cm-1": 251, "symmetry": "A", "relative_intensity": 12, "raman_active": true, "kinetic_energy": "Fe 49%, O 30%", "motion": "stretches Fe–O"}, {"frequency_cm-1": 266, "symmetry": "A", "relative_intensity": 40, "raman_active": true, "kinetic_energy": "O 86%"}, {"frequency_cm-1": 269, "symmetry": "A", "relative_intensity": 100, "raman_active": true, "kinetic_energy": "O 75%, Fe 16%"}, {"frequency_cm-1": 276, "symmetry": "A", "relative_intensity": 35, "raman_active": true, "kinetic_energy": "O 67%, Fe 19%"}, {"frequency_cm-1": 302, "symmetry": "A", "relative_intensity": 5, "raman_active": true, "kinetic_energy": "Fe 56%, Sn 23%"}, {"frequency_cm-1": 303, "symmetry": "A", "relative_intensity": 16, "raman_active": true, "kinetic_energy": "O 68%, Fe 18%"}, {"frequency_cm-1": 332, "symmetry": "A", "relative_intensity": 41, "raman_active": true, "kinetic_energy": "O 80%"}, {"frequency_cm-1": 368, "symmetry": "A", "relative_intensity": 95, "raman_active": true, "kinetic_energy": "O 82%", "motion": "stretches Fe–O"}, {"frequency_cm-1": 381, "symmetry": "A", "relative_intensity": 57, "raman_active": true, "kinetic_energy": "O 88%", "motion": "stretches Fe–O"}, {"frequency_cm-1": 399, "symmetry": "A", "relative_intensity": 9, "raman_active": true, "kinetic_energy": "O 97%"}, {"frequency_cm-1": 428, "symmetry": "A", "relative_intensity": 89, "raman_active": true, "kinetic_energy": "O 92%", "motion": "stretches Fe–O"}, {"frequency_cm-1": 445, "symmetry": "A", "relative_intensity": 40, "raman_active": true, "kinetic_energy": "O 96%", "motion": "stretches Fe–O"}, {"frequency_cm-1": 453, "symmetry": "A", "relative_intensity": 79, "raman_active": true, "kinetic_energy": "O 94%", "motion": "stretches Fe–O"}, {"frequency_cm-1": 489, "symmetry": "A", "relative_intensity": 40, "raman_active": true, "kinetic_energy": "O 97%"}, {"frequency_cm-1": 499, "symmetry": "A", "relative_intensity": 21, "raman_active": true, "kinetic_energy": "O 97%"}, {"frequency_cm-1": 508, "symmetry": "A", "relative_intensity": 27, "raman_active": true, "kinetic_energy": "O 96%", "motion": "stretches Fe–O and Sn–O"}, {"frequency_cm-1": 584, "symmetry": "A", "relative_intensity": 18, "raman_active": true, "kinetic_energy": "O 98%", "motion": "stretches Fe–O and Sn–O"}, {"frequency_cm-1": 599, "symmetry": "A", "relative_intensity": 12, "raman_active": true, "kinetic_energy": "O 97%", "motion": "stretches Sn–O and Fe–O"}, {"frequency_cm-1": 613, "symmetry": "A", "relative_intensity": 11, "raman_active": true, "kinetic_energy": "O 96%", "motion": "stretches Sn–O and Fe–O"}, {"frequency_cm-1": 649, "symmetry": "A", "relative_intensity": 0, "raman_active": true, "kinetic_energy": "O 100%", "motion": "stretches Sn–O"}]}, "ground_state": {"method": "r²SCAN+U", "program": "dft", "energy_above_hull_meV_per_atom": 39, "magnetic_order": "ferrimagnetic"}, "notes_on_the_results": {"notes": ["The second strongest line, at 368 cm⁻¹, is 95% as strong as the strongest, so a small error could make them change places.", "The Born charges, as means over directions and each element's atoms, are 3.01 for Fe, 3.46 for In, 4.23 for Sn and −2.28 for O. A line's dipole needn't follow from the mean Born charges, since their principal values run from 2.16 to 3.73 for Fe and from −3.20 to −1.54 for O.", "The remaining notes are on the crystal's structure and ground state.", "The crystal's relaxation began in space group R3 with 10 atoms in the primitive cell, and didn't keep that symmetry.", "The lowest calculated mixture of competing phases rests on the fitted energy of Fe, with which that metal's compounds are usually off by 0.1 eV for each of its atoms, and seldom by over 0.3. Alloys and other metal-rich compounds of Fe are left out in r²SCAN+U, and one of them might lower the mixture."]}, "run_times": {"this_property": ["r²SCAN+U finite-difference Γ-point phonons with their ground state (10 atoms, 6×6×6 k-mesh, spin-polarised): 15 min on 16 vCPUs (Intel Xeon).", "r²SCAN+U single point with Berry-phase polarisation, 61 runs (10 atoms, 7×7×7 k-mesh, spin-polarised): 22 s to 1.8 min each on 16 vCPUs, summing to 52 min.", "HSE06 single point (10 atoms, 4×4×4 k-mesh, spin-polarised): 6.0 min on 16 vCPUs (Intel Xeon).", "HSE06 DFPT permittivity and Born charges with their ground state (10 atoms, 4×4×4 k-mesh, spin-polarised): 3.1 h on 16 vCPUs (Intel Xeon).", "Together these used 70 vCPU-hours."]}}